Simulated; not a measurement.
{"formula": "NiTa2O6", "space_group": "P4_2/mnm", "property": "effective masses", "method": {"name": "r²SCAN+U without spin–orbit coupling or phonons, as the bare bands' conductivity masses, averaged over each edge's carriers at 300 K", "program": "The DFT code and BoltzTraP2 26.3.1", "known_error": "We have no test on magnets, whose masses depend strongly on the functional and the U."}, "notes": ["A carrier's mass is the harmonic mean over directions.", "The distance to the next band is the least at one k-point, among the states within 0.1 eV of the edge.", "The masses are averaged over magnetic domains.", "The moments are held in their order, which a real crystal may have lost at 300 K. Another order, even of nearly the same energy, can halve or double a heavy mass.", "These masses can depend strongly on the U, and with the same U two codes differed by a quarter in one of our tests. Real carriers in such a crystal may hop as small polarons, which are left out.", "The remaining notes are on the crystal's structure and ground state.", "In our tests on oxides of divalent Mn or Ni, the gap in r²SCAN with a U was mostly too narrow, by up to 1.8 eV.", "r²SCAN+U can choose the wrong magnetic order, or give one to a crystal that really has none."], "structure": {"cell": {"a": 4.73, "c": 9.114}, "sites": [["Ni", "2a", 0, 0, 0], ["Ta", "4e", 0, 0, 0.3314], ["O", "4f", 0.31, 0.31, 0], ["O", "8j", 0.2971, 0.2971, 0.3255]], "relaxed_in": "r²SCAN+U (U = 2.4 eV on Ni)", "starting_structure": "a measured one from the Crystallography Open Database"}, "values": {"electron_mass_mₑ": 2.0, "electron_masses_by_direction_mₑ": {"in the ab plane": 3.8, "along c": 1.1}, "electron_density_of_states_mass_mₑ": 3.3, "effective_density_of_conduction_states_at_300_K_per_cm3": 1.5e+20, "distance_to_the_next_conduction_band_of_its_spin_eV": 0.0, "hole_mass_mₑ": 2.2, "hole_masses_by_direction_mₑ": {"in the ab plane": 2.0, "along c": 2.6}, "hole_density_of_states_mass_mₑ": 2.1, "effective_density_of_valence_states_at_300_K_per_cm3": 7.5e+19, "distance_to_the_next_valence_band_of_its_spin_eV": 0.07}, "ground_state": {"method": "r²SCAN+U", "program": "dft", "energy_above_hull_meV_per_atom": 0, "magnetic_order": "antiferromagnetic"}, "notes_on_the_results": {"notes": ["The magnetic cell is twice as large as the crystal's primitive cell. That folds the bands, so the next band can be the same one, brought from another wavevector."]}, "run_times": {"this_property": ["r²SCAN+U single point with band energies, 8 runs (36 atoms, 96 k-points, spin-polarised): from 49 s (bands at 4 k-points) to 8.4 min (bands at 160 k-points) on 16 vCPUs, summing to 44 min.", "BoltzTraP2, band interpolation and Boltzmann transport (36 atoms, 20 bands, 453 irreducible k-points): 17 s on 4 vCPUs (AMD EPYC).", "Together these used 12 vCPU-hours."]}}